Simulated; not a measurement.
{"formula": "Cd2GeO4", "space_group": "Pnma", "property": "the gap and the moments in a hybrid functional", "method": {"name": "a hybrid functional, starting from the crystal as relaxed in r²SCAN", "program": "dft", "settings": {"hybrid": "B3LYP"}, "run_in": "B3LYP", "as_run": ["The DFT code calculated the crystal as relaxed in r²SCAN, with no atom moved, in B3LYP, which has 20% exact exchange at every range, with parameters fitted to molecules."], "in_general": "Bands and any moments are made self-consistent in the hybrid from the ground state's magnetic order, with atoms held and without spin–orbit coupling. The less a crystal screens, the more exact exchange it needs. In our tests against 125 nonmagnetic solids' measured gaps, HSE06 was mostly nearer where PBE0 gave under 5 eV, which averaged 0.5 too wide. PBE0 was nearer above. Beyond 6.5 eV both fell short. The DFT code gives the levels and the moments, and our own scripts find the band edges among them."}, "notes": ["The DFT code calculated the crystal as relaxed in r²SCAN, with no atom moved, in B3LYP, which has 20% exact exchange at every range, with parameters fitted to molecules."], "values": {"band_gap_by_B3LYP_in_eV": 3.11}, "structure": {"cell": {"a": 11.179, "b": 6.597, "c": 5.22}, "sites": [["Cd", "4a", 0, 0, 0], ["Cd", "4c", 0.2197, 0.25, 0.4883], ["Ge", "4c", 0.4017, 0.25, 0.933], ["O", "4c", 0.0471, 0.25, 0.7105], ["O", "4c", 0.4038, 0.25, 0.2668], ["O", "8d", 0.1652, 0.539, 0.2801]], "relaxed_in": "r²SCAN", "starting_structure": "a measured one from the Crystallography Open Database"}, "notes_on_the_results": {"notes": ["Band gap (B3LYP): 3.11 eV, direct, at Γ. r²SCAN's own gap is 1.75 eV, and direct."]}, "run_times": {"this_calculation": ["B3LYP single point with band energies (28 atoms, 30 k-points, bands at 7 k-points): 47 s on 16 vCPUs (AMD EPYC)."]}}